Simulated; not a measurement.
{"formula": "Sc6MoO12", "space_group": "R-3", "property": "point defect", "of": {"defect": "interstitial H"}, "method": {"name": "HSE06 supercell at one k-point, with the atoms held where r²SCAN left them after a search in PBEsol, and corrected for its size", "program": "VASP 6.6.1, with our DFT code for the band gap and the permittivities, and pydefect 0.10.1 for the correction", "known_error": "Hydrogen's levels were 0.09 eV from measured ones on average in eight semiconductors, though in wide gaps it came out deep where a shallow state is also seen."}, "notes": ["Charges from +1 to −1 were calculated, in a supercell of 114 atoms whose images lie 11.0 Å apart. There, at one mean-value k-point, away from Γ, VASP relaxed twelve defect structures with PBEsol, and then, with r²SCAN, the best at each charge that the defect held. A relaxation stops, often at its first step in the second functional, once it is predicted to gain under 4 meV more in the first or 8 meV in the second, and that gain is counted. One that runs out of steps may have up to 50 meV left. The size correction (after Kumagai and Oba) uses a static permittivity of 26 to 48 by axis.", "Only its likeliest places were calculated, so a lower one may have been missed. Only the nearest neighbours are listed, so longer bonds may be left out.", "In such a compound of Mo, HSE06's gap may be too wide as well as too narrow, and the levels' depths err with it.", "The remaining notes are on the crystal's structure and ground state.", "The gap in r²SCAN is typically 20 to 30% too narrow, by our tests."], "caution": "Some of these results are doubtful; see the notes after them.", "values": {"host_band_gap_eV": 3.8, "stable_charges": null, "transition_levels": [{"charges": "+1/0", "above_valence_band_eV": null, "below_conduction_band_eV": null}]}, "structure": {"cell": {"a": 9.228, "c": 8.729}, "sites": [["Sc", "18f", 0.0336, 0.2504, 0.6391], ["Mo", "3a", 0, 0, 0], ["O", "18f", 0.0251, 0.185, 0.8798], ["O", "18f", 0.0245, 0.217, 0.3946]], "relaxed_in": "r²SCAN", "starting_structure": "a calculated one from the Alexandria database"}, "ground_state": {"method": "r²SCAN", "program": "our DFT code", "energy_above_hull_meV_per_atom": 9, "magnetic_order": "none"}, "notes_on_the_results": {"notes": ["VASP then ran HSE06 on two of the defect's structures and on the perfect cell, with the atoms held. Those are the states that were stable in r²SCAN or might become so, and the hybrid hasn't tested any other charge. The valence-band top is the perfect cell's highest level, moved by r²SCAN's step from its k-point to the true top, and the gap of 3.8 eV is HSE06's by our DFT code.", "The study in r²SCAN has these doubts. An electron traps itself beside it by 0.84 eV, and in the perfect crystal by 0.73 eV, so the defect hardly binds it, and the energy and levels at a charge of 0 aren't counted. The hybrid ran only on its structures, so a level beside a charge of 0 isn't settled here either.", "As the Fermi level rises through the gap, the defect's charge seems to go from +1 to 0. (+1/0) isn't settled, and came out 3.11 eV above the valence-band top and 0.69 eV below the conduction-band bottom. No negative state was found to be stable in the gap (but no starting structure put a second electron into the first one's distortion).", "Counting from the valence-band top, the study from r²SCAN's energies, in the same gap, has (+1/0) at 2.96 eV. That study's energy at a charge of 0 isn't plain r²SCAN's, whose self-interaction tends to spread a carrier. The trapped electron's energy is taken from its orbital, as calculated in the same structure without that carrier. Not all of that study's levels are settled.", "At a charge of +1, it has 1 O at 0.98 Å. At a charge of 0, with one unpaired electron and 87% of the atoms' spin on one Mo, it has 1 O at 0.99 Å.", "With self-interaction taken out, the study in r²SCAN traps an electron 0.84 eV from the conduction-band bottom, at a charge of 0. Methods can differ by half an eV or more on such a carrier, even on one structure."]}, "run_times": {"this_property": ["Our DFT code, r²SCAN single point (19 atoms, 54 k-points): 12 s on 4 vCPUs (Intel Xeon 6975P-C).", "Our DFT code, HSE06 single point with band energies (19 atoms, 54 k-points, bands at 6 k-points): 1.7 min on 16 vCPUs (AMD EPYC).", "Our DFT code, r²SCAN single point with band energies (19 atoms, 100 k-points, bands at 4 k-points): 14 s on 4 vCPUs (Intel Xeon Platinum 8488C).", "Our DFT code, r²SCAN DFPT Γ-point phonons, permittivity and Born charges with their ground state (19 atoms, 81 k-points, further k-points of its own for the field's response): 41 s on 16 vCPUs (AMD EPYC).", "pydefect, finite-size charge corrections, 17 runs: 2 to 5 s each on 4 vCPUs, summing to 46 s.", "Its runs, timed or not, include those on the perfect crystal, and the semilocal search for the defect's structures."]}}